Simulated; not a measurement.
{"formula": "Ba3Ti2O7", "space_group": "Fmm2", "property": "point defect", "of": {"defect": "N on O's site", "site": ["O", "16e", 0.245, 0.0945, 0.2659]}, "method": {"name": "r²SCAN supercell at one k-point, searched from several starting structures in PBEsol, relaxed in VASP, given its energies by single points in our DFT code, corrected for its size, and set against HSE06's band edges", "program": "VASP 6.6.1 for the supercells' structures, with our DFT code for their energies, our DFT code for the band edges and the permittivity, and pydefect 0.10.1 for the correction", "known_error": "Twenty-four acceptors' levels were 0.26 eV from measured ones on average, and mostly too deep; formation energies were 0.5 eV off for Schottky and Frenkel pairs, nearly all in halides, and a like calculation of neutral oxygen vacancies was 0.8 eV off. All those tests but the oxygen vacancies' had VASP's energies for the supercells, and not our DFT code's. The cells weren't relaxed again in our DFT code, which would usually change the energies only slightly. A capture's relaxation and emission peak are more sensitive to that."}, "notes": ["No charge more positive than +3 was calculated, though it may reach one, so a level may be missing, and the formation energy too high. Only the nearest neighbours are listed, so longer bonds may be left out. In such a compound of Ti, HSE06's gap may be too wide as well as too narrow, and the levels' depths err with it. The edges' error also passes into the formation energies of charged states, and of those with a shallow or localised carrier.", "The remaining notes are on the crystal's structure and ground state.", "The gap in r²SCAN is typically 20 to 30% too narrow, by our tests."], "caution": "Some of these results are doubtful; see the notes after them.", "values": {"host_band_gap_eV": 3.87, "stable_charges": null, "transition_levels": [{"charges": "+3/+1", "above_valence_band_eV": null, "below_conduction_band_eV": null}, {"charges": "+1/0", "above_valence_band_eV": null, "below_conduction_band_eV": null}, {"charges": "0/-1", "above_valence_band_eV": 1.76, "below_conduction_band_eV": 2.11}], "formation_energy_with_fermi_level_at_valence_band_top_eV": {"+3": null, "+2": null, "+1": null, "0": 2.08, "-1": 3.83}, "formation_energy_with_fermi_level_in_mid_gap_eV": null, "growth_for_these_energies": {"favours_the_defect": "most", "chemical_potentials_from_elements_at_0_K_eV": {"N": -1.03, "O": -4.11}, "in_equilibrium_with": ["N₂ gas at 1000 K and 1 bar", "solid Ba₂TiO₄ from the Materials Project", "solid TiN from the Materials Project"]}, "unpaired_electrons": {"+3": null, "+1": 0, "0": 1, "-1": 0}, "capture_of_a_carrier": {"charge_before": 0, "captures": "electron", "zero_phonon_line_eV": 2.11, "relaxation_energy_eV": 1.06, "mean_phonon_energy_meV": 58, "huang_rhys_factor": 18.3, "classical_barrier_to_nonradiative_capture_eV": 0.26, "emission_peak_if_radiative_eV": 1.05, "emission_width_at_300_K_eV": 0.65}}, "structure": {"cell": {"a": 5.697, "b": 21.234, "c": 5.714}, "sites": [["Ba", "4a", 0, 0, 0], ["Ba", "8c", 0, 0.1835, 0.0014], ["Ti", "8c", 0, 0.095, 0.4882], ["O", "4a", 0, 0, 0.5147], ["O", "8c", 0, 0.1861, 0.5142], ["O", "16e", 0.245, 0.0945, 0.2659]], "relaxed_in": "r²SCAN", "starting_structure": "a calculated one from the Materials Project"}, "ground_state": {"method": "r²SCAN", "program": "our DFT code", "energy_above_hull_meV_per_atom": 5, "magnetic_order": "none"}, "notes_on_the_results": {"notes": ["Charges from +3 to −1 were calculated, in a supercell of 108 atoms whose images lie 12.1 Å apart. There, at one mean-value k-point, away from Γ, VASP relaxed 17 defect structures with PBEsol, and then, with r²SCAN, the best at each charge that the defect held. A relaxation stops, often at its first step in the second functional, once it is predicted to gain under 4 meV more in the first or 8 meV in the second, and that gain is counted. One that runs out of steps may have up to 50 meV left. The size correction (after Kumagai and Oba) uses a static permittivity of 27 to 50 by axis. Of three sites it is on the one that is lowest at a charge of −1, by 0.20 and 0.27 eV in PBEsol. Its other charges were started only there, and on another site its levels may differ.", "Aligned by the mean electrostatic potential, HSE06's valence-band top lies 0.72 eV below r²SCAN's, and its conduction-band bottom 0.43 eV above r²SCAN's, whose gap is 2.72 eV with the supercell's settings. Unless it is said below, a deep level stays put while those edges move, so its depth changes by that edge's shift.", "The formation energies and levels are from single points in our DFT code with r²SCAN, at the same k-point, on the structures that VASP relaxed: the perfect cell's and the defect's at charges of +3, +2, +1, 0 and −1. The elements' energies are our DFT code's too, as the chemical potentials are. The structures, the spins, the orbitals that decide which states count and the relaxation that follows a capture are VASP's. So are r²SCAN's own gap and band edges above, and the energy by which the perfect crystal traps a carrier, which therefore compares only roughly with the energies here.", "At a charge of −1, it has 2 Ti at 1.86 to 1.97 Å and 2 Ba at 2.76 to 2.80 Å, where O had 2 Ti at 1.89 to 2.15 Å and 2 Ba at 2.74 to 2.79 Å. At a charge of 0, with one unpaired electron and 59% of the atoms' spin on one N, it has 2 Ti at 2.00 to 2.07 Å and 4 Ba at 2.78 to 2.89 Å, where O had 2 Ti at 1.89 to 2.15 Å and 4 Ba at 2.74 to 2.88 Å. At a charge of +3, it has 2 O at 1.46 Å, 1 Ti at 1.92 Å and 1 Ba at 2.49 Å, where O had 2 Ti at 1.89 to 2.15 Å and 2 Ba at 2.74 to 2.79 Å (of which 1 Ba is now 3.26 Å away and 1 Ti is now 3.37 Å away), and lies 1.4 Å off the site.", "At a charge of +1 it or the atoms near it can rearrange, but the best such structure that was found misses being stable by 0.19 eV where it comes nearest: it has 1 O at 1.55 Å, 1 Ti at 1.92 Å and 2 Ba at 2.66 to 2.70 Å, where O had 2 Ti at 1.89 to 2.15 Å and 2 Ba at 2.74 to 2.79 Å (of which 1 Ti is now 2.42 Å away), and lies 0.5 Å off the site, and one O atom has moved 0.9 Å towards the defect's site.", "These energies put the crystal 5 meV per atom above its competing phases of other formulas, which is within the functional's error, so it is taken as level with them, which narrows the chemical potentials' range or fixes them.", "At a charge of 0 the defect can capture an electron from the conduction-band bottom, which frees 2.11 eV. The atoms then move, by 2.1 amu^½ Å in mass-weighted distance, and give 1.06 eV to phonons, so the emission peaks at 1.05 eV. Of that relaxation, 0.31 eV is the correction for the cell's size, mostly for the ions' polarisation beyond it. The motion and its forces are only those within the cell. By the forces that set off that motion, the phonons' mean energy is 58 meV, and so the Huang–Rhys factor is 18. That makes the band 0.59 eV wide at half its height in the cold, and 0.65 eV at 300 K. The two states' parabolas cross 0.26 eV up, which is the classical barrier to capture without light. Any error in HSE06's gap passes into these energies. Stiff modes rule the phonons' mean energy, so the Huang–Rhys factor is a lower bound. The electron is taken from its band's edge, though by this method it first traps itself in this crystal, by perhaps 0.24 eV, which would lower the zero-phonon line by as much. In our tests in GaN, this method's emission peaks were 0.15 to 0.9 eV too low.", "The closed shell at a charge of +1 came out unstable beside a stable open one, from whose structure it wasn't started. So a lower form or spin of it may have been missed, and its energy and levels aren't settled. That charge may be the lowest in mid-gap, so the energy there isn't settled.", "These numbers aren't settled, and are only for information. With the Fermi level at the valence-band top, the formation energy came out at 0.69 eV at a charge of +1.", "N₂ and O₂ are taken as no richer than at 1000 K and 1 bar, and all else is at 0 K. With the Fermi level near enough to the valence-band top, or less than 0.04 eV below the conduction-band bottom, its energy is below zero, so it would form until it had pushed the Fermi level back.", "With two or more holes, this defect may have a lower structure than the search found, since the atoms around it can then bond or move in more ways than were tried. So the values that this is likeliest to change aren't given, and the others are for the structures that were found."]}, "run_times": {"this_property": ["Our DFT code, r²SCAN single point, 7 runs: from 15 s (12 atoms, 64 k-points) to 5.0 min (108 atoms, 1 k-point, spin-polarised) on 4 vCPUs (Intel Xeon), summing to 17 min.", "Our DFT code, HSE06 single point with band energies (12 atoms, 64 k-points, bands at 2 k-points): 19 min on 16 vCPUs (AMD EPYC).", "Our DFT code, r²SCAN single point with band energies (12 atoms, 135 k-points, bands at 4 k-points): 16 s on 4 vCPUs (AMD EPYC).", "Our DFT code, r²SCAN DFPT Γ-point phonons, permittivity and Born charges with their ground state (12 atoms, 96 k-points, further k-points of its own for the field's response): 36 s on 16 vCPUs (AMD EPYC).", "pydefect, finite-size charge corrections, 20 runs: 2 to 3 s each on 4 vCPUs, summing to 44 s.", "Its runs, timed or not, include those on the perfect crystal, and any on an element, but not those behind its hull of competing phases."]}}